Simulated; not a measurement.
{"formula": "Mn3SnN", "space_group": "Pm-3m", "property": "Raman spectrum", "method": {"name": "harmonic modes at Γ, from force constants by displacements in r²SCAN", "program": "The DFT code, with our own scripts for the modes and their symmetries", "known_error": "In our tests on 8 metals, half of 23 measured Raman lines were met within 2.1%, but three were 13 to 15% off."}, "notes": ["The magnetic order has less symmetry than the atoms, and the modes are averaged over its domains, so any splitting that it causes is left out.", "Scattering by magnons is left out.", "The k-points can move a metal's low modes far: in our tests a denser mesh raised one by half in one metal, and made a large imaginary one real in another.", "The values leave out spin–orbit coupling.", "The remaining notes are on the crystal's structure and ground state.", "A non-collinear magnetic order, of which none was calculated, may be lower.", "r²SCAN can give a metal moments that are too large, or that the real one lacks, and can choose the wrong order.", "r²SCAN's large moments on Mn made several metals' volumes over 5% too large in our tests."], "caution": "The crystal's structure or ground state is in some doubt; see the notes after the results.", "values": {"lines_allowed_by_symmetry": 0, "strongest_line_cm-1": null, "strongest_line_percent_of_area": null, "strongest_line_efficiency_1e-9_per_cm_per_sr": 0, "total_efficiency_1e-9_per_cm_per_sr": 0, "lines": [], "optical_modes_by_where_symmetry_allows_them": {"infrared": "3T1u", "neither Raman nor infrared": "T2u"}}, "structure": {"cell": {"a": 4.087}, "sites": [["Mn", "3c", 0, 0.5, 0.5], ["Sn", "1a", 0, 0, 0], ["N", "1b", 0.5, 0.5, 0.5]], "relaxed_in": "r²SCAN", "starting_structure": "a calculated one from the Materials Project"}, "ground_state": {"method": "r²SCAN", "program": "dft", "energy_above_hull_meV_per_atom": 0, "magnetic_order": "antiferromagnetic", "kind_of_order_is_decided_in_this_method": false}, "notes_on_the_results": {"notes": ["There is no first-order Raman line. Weaker scattering by pairs of phonons isn't calculated.", "A separate calculation of its harmonic spectrum, by frozen waves, found no imaginary mode at its own wavevectors.", "The remaining notes are on the crystal's structure and ground state.", "The magnetic order is undecided, since the lowest states are too close to rank with confidence.", "In its magnetic order, a distortion strains the crystal by up to 2.7%, which is averaged out in the structure that is given."]}, "run_times": {"this_property": ["r²SCAN finite-difference Γ-point phonons with their ground state (10 atoms, 9×9×9 k-mesh, spin-polarised): 8.5 min on 16 vCPUs (AMD EPYC)."]}}